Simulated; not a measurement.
{"formula": "Mo2SiP", "space_group": "Imm2", "property": "optical response and colour of a metal", "method": {"name": "r²SCAN", "program": "dft", "known_error": "In our tests on 21 metals, its reflectance near 633 nm missed the measured one by 4 percentage points in the median, but by 19 to 28 in copper, TiN and AuAl₂, and in an earlier test by 38 in VN."}, "notes": ["The spectrum is that of independent particles, without local fields or spin–orbit coupling. The free electrons' damping isn't calculated, but taken as 0.1 eV. The transitions between bands are smeared by 0.1 eV, and their lifetimes, which would smooth peaks and dips, are left out.", "A reflectance is a flat surface's at normal incidence, and the colour is that of its mirror reflection in daylight. They and ε are means over polarisations. The film is free-standing and has that mean ε, and the sunlight is AM1.5G. The sphere is far smaller than the wavelength, and a value for a range is a mean over photon energy.", "The lowest plasmon is taken as the first energy at which ε₁ rises through zero with an ε₂ under 2, or under 5 if that zero is sharp. The strongest peak of energy loss can lie far higher. Over 8 eV ε₁ often grazes zero, so the plasmon can be many eV wide, and another zero could have counted. Its energy hasn't been tested against measurement."], "values": {"unscreened_plasma_energy_of_free_electrons_eV": 4.25, "least_unscreened_plasma_energy_over_polarisations_eV": 3.42, "polarisation_of_plasmon_and_onset": "along c", "lowest_plasmon_eV": 21.88, "interband_onset_eV": null, "reflectance_percent": {"450 nm": 53, "550 nm": 47, "633 nm": 46, "650 nm": 47}, "permittivity_at_633_nm": {"ε1": 11, "ε2": 17}, "interband_ε2": {"0.5 eV": 56, "0.75 eV": 14, "1 eV": 7.9, "1.25 eV": 12, "1.5 eV": 16, "2 eV": 17, "3 eV": 16, "5 eV": 13}, "colour_CIELAB": {"L*": 74, "a*": 1, "b*": -5, "C*": 5}, "sunlight_absorbed_by_an_opaque_piece_percent": 50, "daylight_through_a_10_nm_film_percent": 23, "width_of_hyperbolic_range_eV": 0.0, "absorption_of_a_small_sphere_in_water_um2_per_um3": {"400 to 700 nm": 10, "700 to 1350 nm": 5.6}, "mean_interband_ε2_from_800_to_2500_nm": 17}, "structure": {"cell": {"a": 3.242, "b": 3.309, "c": 10.961}, "sites": [["Mo", "2a", 0, 0, 0], ["Mo", "2b", 0, 0.5, 0.2463], ["Si", "2a", 0, 0, 0.4195], ["P", "2b", 0, 0.5, 0.6681]], "relaxed_in": "r²SCAN", "starting_structure": "a calculated one from the Alexandria database"}, "ground_state": {"method": "r²SCAN", "program": "dft", "energy_above_hull_meV_per_atom": 100, "magnetic_order": "none"}, "notes_on_the_results": {"notes": ["The free electrons' plasma energy is 4.25 eV (4.5 along a, 3.4 along b and 4.7 along c). The plasmon is given for light polarised along c, where the crystal conducts best. That polarisation's ε₁ first rises through zero at 1.01 eV, but with an ε₂ of 13 that is too damped to count as a plasmon. The lowest zero that is sharp, or has little loss, is the plasmon at 21.88 eV.", "Up to 8 eV, the mean ε₂ of the transitions between bands has local peaks of 57 at 0.5 eV, 23 at 2.7 eV and 14 at 6.3 eV. For light polarised along c, the ε₂ of the transitions between bands is already over 1 at 0.3 eV, the lowest energy that is looked at, so no onset is given. A clear window, in which it stays under 1 just above the plasmon, is looked for only where the plasmon lies under 5 eV.", "Between 0.5 and 5 eV, a small sphere of it in water absorbs with its most prominent peak at 1.05 eV, where its cross-section for each volume is 8.0 μm² per μm³ and ε is −3.9 + 8.3i for the polarisation that absorbs most. By 5 eV that cross-section has risen further, to 31. The sphere's plasmon needs ε₁ near −3.5 and a small ε₂.", "From 6.40 eV to 7.02 eV, ε₁ is negative for one polarisation and positive for another, and that is the widest of several such stretches. But to count as hyperbolic it has to be larger in size than ε₂ in both, and no such range is 0.05 eV wide. Within that stretch it comes nearest at 6.89 eV, where ε is −2.1 + 12i along a, −2.5 + 12i along b and 3.0 + 14i along c."]}, "run_times": {"this_property": ["r²SCAN single point with independent-particle optics (4 atoms, 1,125 k-points, 49 bands, k·p interpolation between the k-points): 63 s on 4 vCPUs (Intel Xeon)."]}}